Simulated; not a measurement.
{"material": "amorphous B₀.₅Sc₀.₅O₁.₂₉N₀.₁₄ on 4H-SiC", "family": "amorphous insulators on GaN and silicon carbide", "design": {"channel": "4H-SiC", "host": "Sc", "guest": "B", "share": 0.5, "nitrogen": 0.1}, "what": "one cell of amorphous B₀.₅Sc₀.₅O₁.₂₉N₀.₁₄", "formula": "Sc25B25N8O63", "method": "Quenched from the melt with the learned potential PET-MAD, which also gave the vibrations, and relaxed with its cell in r²SCAN (our DFT code). The gap with vibrations is from one snapshot, so its difference from the gap at rest is noisy. A gap is at Γ. It passes over one filled level for every 20 anions, and up to as many empty ones that are spread over fewer than ten atoms. The optical permittivity is from r²SCAN in VASP.", "check_against_measurements": {"summary": "Barriers for holes were compared with 18 photoemission values from three groups, mostly of simple oxides on GaN. A change of insulator within one group's values was 0.63 eV off, against 1.03 eV for predicting no change, but among the metal oxides alone it was hardly better than predicting no change. Barriers for electrons failed the same check (1.6 eV off, no better than no change), and oxynitrides, the interface's own dipole and the other properties are unchecked.", "properties": {"barrier for holes": {"bar": "missed, with an error in a change of 0.63 eV, where 0.5 was allowed and predicting no change gives 1.03", "least_change_taken_as_resolved": "0.65 eV"}}, "failed": {"barrier for electrons": "an error in a change of 1.63 eV, against a bar of 0.50 and 1.60 for predicting no change"}}, "known_limit": "Against 12 measured cases on GaN and SiC, ten of this method's conduction edges were within about 0.8 eV, as often high as low. MgO's was about 3 eV too low, and that of an oxide of Al and Ti 1.5 eV too high. So a change in the barrier for electrons between insulators was no better than predicting none.", "caveats": ["By our own rule, a cell is partly crystallised if its cations' strongest Bragg peak is over half a perfect crystal's. Glassy ones have 0.15 to 0.4 of it, and some lie between.", "The hybrid's gaps of these glasses can miss those of real films by about 2 eV either way. Silica's is 9.9 eV against a measured 8.9 (Afanas'ev and Stesmans, 2000), and MgO's barriers on GaN are 2.3 eV for holes and 0.1 for electrons, against a measured 1.2 and 2.8 (Supardan and colleagues, 2019)."], "quench_ps": 14.7, "partly_crystallised": false, "density_g_cm3": 2.661, "optical_permittivity_zz": 3.101, "gap_ev": {"r2scan": 4.282, "hse06": 5.407, "dielectric_dependent_pbe0": 6.869, "dielectric_dependent_pbe0_with_vibrations": 6.48}, "cations": {"B": {"anions_around": 2.96, "median_bond_angstrom": 1.383}, "Sc": {"anions_around": 6.0, "median_bond_angstrom": 2.132}}, "largest_force_left_ev_angstrom": 0.054, "structure_from_learned_potential": {"lattice_angstrom": [[11.684, 0.0, 0.0], [0.0, 11.684, 0.0], [0.0, 0.0, 11.684]], "sites_fractional": [["O", 0.359, 0.7996, 0.3463], ["Sc", 0.8864, 0.4899, 0.995], ["O", 0.3466, 0.366, 0.3224], ["Sc", 0.2742, 0.9241, 0.8577], ["Sc", 0.1141, 0.591, 0.5385], ["B", 0.6985, 0.708, 0.5186], ["B", 0.2786, 0.4668, 0.6389], ["O", 0.0128, 0.4816, 0.4175], ["O", 0.5869, 0.2812, 0.0955], ["N", 0.5673, 0.0241, 0.1182], ["B", 0.6095, 0.408, 0.066], ["B", 0.0998, 0.1086, 0.9055], ["Sc", 0.2852, 0.6405, 0.3028], ["Sc", 0.5422, 0.0444, 0.2943], ["O", 0.921, 0.4812, 0.1759], ["O", 0.9033, 0.2827, 0.0106], ["B", 0.8738, 0.6075, 0.6081], ["O", 0.7759, 0.0753, 0.1148], ["B", 0.8713, 0.7532, 0.0075], ["O", 0.5832, 0.8832, 0.3613], ["O", 0.2045, 0.2701, 0.6823], ["B", 0.9941, 0.2975, 0.9399], ["B", 0.2441, 0.2265, 0.5791], ["Sc", 0.8103, 0.3883, 0.6783], ["B", 0.4866, 0.6673, 0.1366], ["O", 0.1396, 0.6841, 0.4005], ["B", 0.694, 0.8526, 0.359], ["Sc", 0.5103, 0.3039, 0.2635], ["N", 0.7503, 0.5589, 0.2746], ["O", 0.4125, 0.1596, 0.2732], ["O", 0.368, 0.0582, 0.7606], ["O", 0.1387, 0.7028, 0.1892], ["B", 0.7066, 0.5348, 0.7983], ["O", 0.1368, 0.7151, 0.6576], ["O", 0.3437, 0.3817, 0.125], ["O", 0.4081, 0.5849, 0.4086], ["O", 0.62, 0.8646, 0.81], ["B", 0.1278, 0.9631, 0.0587], ["O", 0.2059, 0.5029, 0.7244], ["O", 0.6373, 0.1829, 0.3141], ["N", 0.7866, 0.6751, 0.6012], ["O", 0.9166, 0.6847, 0.3152], ["B", 0.2929, 0.4107, 0.2289], ["B", 0.8277, 0.2017, 0.5868], ["Sc", 0.0427, 0.5737, 0.2653], ["Sc", 0.1197, 0.7338, 0.0168], ["O", 0.2248, 0.9545, 0.3376], ["Sc", 0.8787, 0.9873, 0.462], ["O", 0.8325, 0.4065, 0.4966], ["O", 0.403, 0.99, 0.4157], ["O", 0.3943, 0.1049, 0.0191], ["O", 0.7231, 0.2528, 0.606], ["Sc", 0.5181, 0.7189, 0.3915], ["O", 0.8411, 0.1511, 0.482], ["Sc", 0.423, 0.2718, 0.0082], ["B", 0.4264, 0.1428, 0.7898], ["Sc", 0.7136, 0.2907, 0.4208], ["O", 0.0519, 0.9096, 0.1306], ["O", 0.2223, 0.9037, 0.0254], ["O", 0.2044, 0.4863, 0.2411], ["O", 0.5898, 0.7156, 0.5518], ["O", 0.2392, 0.4741, 0.5292], ["O", 0.3425, 0.2469, 0.5207], ["Sc", 0.0716, 0.1408, 0.6832], ["B", 0.3303, 0.9102, 0.3674], ["O", 0.4837, 0.2303, 0.8226], ["O", 0.4908, 0.9476, 0.9393], ["O", 0.8213, 0.9127, 0.6218], ["O", 0.6639, 0.6411, 0.8131], ["O", 0.8354, 0.7825, 0.9024], ["O", 0.0271, 0.4131, 0.9229], ["Sc", 0.7667, 0.7855, 0.7557], ["O", 0.5054, 0.6827, 0.0214], ["N", 0.1369, 0.7958, 0.8466], ["O", 0.171, 0.1458, 0.5321], ["Sc", 0.7668, 0.2568, 0.1146], ["B", 0.9351, 0.9115, 0.6516], ["O", 0.9496, 0.6598, 0.016], ["O", 0.839, 0.8125, 0.1028], ["B", 0.0826, 0.7803, 0.7411], ["N", 0.0616, 0.2197, 0.873], ["O", 0.5833, 0.4657, 0.1769], ["N", 0.9528, 0.5234, 0.6111], ["O", 0.6484, 0.4488, 0.739], ["Sc", 0.1735, 0.3644, 0.8299], ["B", 0.8215, 0.4619, 0.2373], ["B", 0.9324, 0.465, 0.4969], ["O", 0.5637, 0.371, 0.4164], ["Sc", 0.368, 0.5335, 0.0069], ["B", 0.479, 0.0269, 0.0322], ["B", 0.6763, 0.0299, 0.0639], ["B", 0.6023, 0.9386, 0.8971], ["O", 0.8177, 0.5018, 0.8252], ["O", 0.5254, 0.4298, 0.9758], ["O", 0.3751, 0.6306, 0.1557], ["Sc", 0.8806, 0.9463, 0.1866], ["B", 0.804, 0.6624, 0.3251], ["O", 0.6889, 0.999, 0.9483], ["O", 0.7699, 0.937, 0.3283], ["Sc", 0.4104, 0.4251, 0.4719], ["O", 0.1396, 0.0419, 0.8162], ["N", 0.5705, 0.6688, 0.2256], ["O", 0.3911, 0.4364, 0.652], ["O", 0.9703, 0.8192, 0.7144], ["O", 0.0027, 0.9945, 0.6053], ["B", 0.6339, 0.5663, 0.2266], ["Sc", 0.1007, 0.8364, 0.2992], ["O", 0.7283, 0.4187, 0.0374], ["O", 0.3666, 0.7944, 0.8002], ["O", 0.9134, 0.2321, 0.6627], ["Sc", 0.4822, 0.422, 0.7992], ["O", 0.22, 0.6068, 0.96], ["O", 0.7908, 0.3497, 0.2613], ["Sc", 0.5113, 0.7228, 0.8577], ["Sc", 0.2542, 0.6638, 0.7984], ["Sc", 0.2997, 0.1239, 0.3949], ["O", 0.098, 0.0701, 0.0172], ["O", 0.3242, 0.3702, 0.901], ["O", 0.4164, 0.577, 0.8355], ["O", 0.9821, 0.9493, 0.3374], ["N", 0.7271, 0.7368, 0.3974]]}, "structure_after_r2scan": {"lattice_angstrom": [[11.749, -0.168, 0.021], [-0.168, 11.632, 0.1], [0.021, 0.1, 11.484]], "sites_fractional": [["O", 0.3722, 0.7795, 0.3691], ["Sc", 0.8787, 0.4925, 0.9863], ["O", 0.3697, 0.3957, 0.3235], ["Sc", 0.2798, 0.9334, 0.8584], ["Sc", 0.108, 0.587, 0.5487], ["B", 0.7253, 0.7215, 0.5165], ["B", 0.2812, 0.4799, 0.6269], ["O", 0.0124, 0.4766, 0.4272], ["O", 0.5775, 0.2851, 0.092], ["N", 0.5692, 0.0297, 0.1092], ["B", 0.6045, 0.4128, 0.0648], ["B", 0.1033, 0.1157, 0.9134], ["Sc", 0.3056, 0.6073, 0.3503], ["Sc", 0.5447, 0.0451, 0.2878], ["O", 0.924, 0.4863, 0.1694], ["O", 0.895, 0.2889, 0.0088], ["B", 0.8808, 0.5952, 0.6193], ["O", 0.7784, 0.0745, 0.1011], ["B", 0.8559, 0.7531, 0.9945], ["O", 0.5974, 0.8881, 0.3534], ["O", 0.1948, 0.2776, 0.673], ["B", 0.9871, 0.3024, 0.9378], ["B", 0.2412, 0.2256, 0.5764], ["Sc", 0.803, 0.3762, 0.6831], ["B", 0.4784, 0.66, 0.1522], ["O", 0.1489, 0.6741, 0.4041], ["B", 0.7071, 0.8593, 0.3487], ["Sc", 0.5148, 0.307, 0.2641], ["N", 0.7578, 0.5655, 0.2687], ["O", 0.4146, 0.1617, 0.2858], ["O", 0.3703, 0.0679, 0.7479], ["O", 0.1305, 0.6936, 0.1846], ["B", 0.6919, 0.5293, 0.7877], ["O", 0.1147, 0.7192, 0.6616], ["O", 0.332, 0.3727, 0.127], ["O", 0.4484, 0.5809, 0.4441], ["O", 0.6042, 0.8646, 0.8004], ["B", 0.1358, 0.9633, 0.0597], ["O", 0.2015, 0.5138, 0.7074], ["O", 0.6487, 0.1827, 0.2936], ["N", 0.8066, 0.6711, 0.5948], ["O", 0.9307, 0.6866, 0.3151], ["B", 0.2951, 0.4108, 0.2334], ["B", 0.8303, 0.1923, 0.5876], ["Sc", 0.0518, 0.5623, 0.2669], ["Sc", 0.1067, 0.737, 0.0174], ["O", 0.2341, 0.9293, 0.3477], ["Sc", 0.8931, 0.987, 0.4548], ["O", 0.8286, 0.4004, 0.4998], ["O", 0.4121, 0.9768, 0.4202], ["O", 0.3926, 0.1069, 0.0191], ["O", 0.7241, 0.2348, 0.6067], ["Sc", 0.538, 0.7233, 0.4049], ["O", 0.849, 0.1489, 0.4783], ["Sc", 0.4142, 0.2759, 0.0074], ["B", 0.4246, 0.1546, 0.782], ["Sc", 0.7241, 0.2789, 0.4162], ["O", 0.057, 0.8981, 0.1226], ["O", 0.2329, 0.9127, 0.0283], ["O", 0.2005, 0.4718, 0.2531], ["O", 0.6258, 0.7508, 0.5645], ["O", 0.252, 0.4957, 0.5128], ["O", 0.3405, 0.2475, 0.5183], ["Sc", 0.0699, 0.1398, 0.6868], ["B", 0.3394, 0.8898, 0.3792], ["O", 0.4778, 0.243, 0.8212], ["O", 0.4845, 0.9543, 0.9321], ["O", 0.8189, 0.9102, 0.615], ["O", 0.637, 0.6295, 0.7988], ["O", 0.7979, 0.7669, 0.8954], ["O", 0.0172, 0.4186, 0.9083], ["Sc", 0.7424, 0.7807, 0.7385], ["O", 0.4815, 0.683, 0.0328], ["N", 0.1358, 0.8082, 0.8478], ["O", 0.1744, 0.1351, 0.5354], ["Sc", 0.7547, 0.2551, 0.1167], ["B", 0.9281, 0.9123, 0.6561], ["O", 0.9389, 0.6662, 0.9993], ["O", 0.8388, 0.8198, 0.09], ["B", 0.0711, 0.7886, 0.7475], ["N", 0.0597, 0.224, 0.8792], ["O", 0.5869, 0.4671, 0.18], ["N", 0.9504, 0.505, 0.6258], ["O", 0.6397, 0.4366, 0.7304], ["Sc", 0.1675, 0.3725, 0.823], ["B", 0.8248, 0.4676, 0.2324], ["B", 0.9305, 0.4562, 0.5061], ["O", 0.5752, 0.3528, 0.4229], ["Sc", 0.3514, 0.5377, 0.0151], ["B", 0.478, 0.0318, 0.027], ["B", 0.6777, 0.0302, 0.0524], ["B", 0.594, 0.9408, 0.8865], ["O", 0.8024, 0.5064, 0.8188], ["O", 0.5169, 0.4395, 0.9789], ["O", 0.3729, 0.6115, 0.1829], ["Sc", 0.8918, 0.9507, 0.1732], ["B", 0.8169, 0.6671, 0.3195], ["O", 0.6845, 0.9989, 0.9351], ["O", 0.7841, 0.9438, 0.3166], ["Sc", 0.4331, 0.4134, 0.4848], ["O", 0.1476, 0.0536, 0.823], ["N", 0.5724, 0.6686, 0.2301], ["O", 0.3845, 0.439, 0.6547], ["O", 0.9596, 0.8281, 0.7316], ["O", 0.0009, 0.9944, 0.6088], ["B", 0.6385, 0.57, 0.2282], ["Sc", 0.0992, 0.8181, 0.3001], ["O", 0.722, 0.4209, 0.0329], ["O", 0.3621, 0.7992, 0.7997], ["O", 0.9133, 0.2249, 0.6661], ["Sc", 0.475, 0.4358, 0.8038], ["O", 0.2081, 0.6092, 0.9608], ["O", 0.7923, 0.3545, 0.2584], ["Sc", 0.5001, 0.7237, 0.8644], ["Sc", 0.2441, 0.6726, 0.7979], ["Sc", 0.3038, 0.1028, 0.4045], ["O", 0.1019, 0.073, 0.0263], ["O", 0.3147, 0.376, 0.8999], ["O", 0.3999, 0.5833, 0.8393], ["O", 0.9957, 0.9502, 0.3304], ["N", 0.7424, 0.7438, 0.3909]]}, "run_times": ["r²SCAN and HSE06 on the channel's crystal in our DFT code (8 atoms): 8 s on 16 vCPUs (Intel Xeon).", "melt, quench and vibrations of the glass with PET-MAD, 6 runs (121 atoms): 3,296 to 3,415 s each on 4 vCPUs (AMD EPYC).", "r²SCAN relaxation of the glass in our DFT code, 6 runs (121 atoms): 228 to 532 s each on 16 vCPUs (AMD EPYC).", "levels of the glass in our DFT code, once with HSE06 and twice with dielectric-dependent PBE0, 6 runs (121 atoms): 295 to 1,188 s each on 16 vCPUs (AMD EPYC, Intel Xeon).", "melt and quench of the insulator on the channel with PET-MAD, 10 runs (291 atoms): 1,593 to 5,458 s each on 16 vCPUs (AMD EPYC).", "r²SCAN relaxation of the stack in our DFT code, 10 runs (387 atoms): 239 to 724 s each on 16 vCPUs (AMD EPYC, Intel Xeon)."]}